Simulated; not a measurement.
{"formula": "Ta5Si3", "space_group": "I4/mcm", "property": "lattice thermal conductivity", "of": {"temperature_K": 300}, "method": {"name": "the phonons' Boltzmann equation with three-phonon, four-phonon and isotope scattering but none by electrons, and wave-like tunnelling between branches, on forces from r²SCAN", "program": "The DFT code, phono3py 4.13 and FourPhonon 1.3, with our own scripts for the force constants", "known_error": "In our test on six metals, against the lattice's part in published calculations that have the electrons' scattering, three came within 15% and three were about 2 to 4 times too high, and four carbides and nitrides that we checked for their high values were 4 to 9 times too high."}, "notes": ["The conductivity is a mean over directions, for the perfect lattice as it is at 0 K, whether or not that survives to this temperature.", "The force constants were fitted to the forces in 68 randomly displaced supercells, without the long-range forces of Born charges, which need a gap.", "In r²SCAN the crystal has no gap, or one of under 0.1 eV. Heat that electrons carry, which is most of a good metal's, is left out, and so is their scattering of phonons. In our test, InAs, InSb and black phosphorus, whose calculated gaps are under 0.1 eV, came within 13% of their measured conductivities. Cu, TiC and θ-TaN came within 15% of the lattice's part in published calculations that have that scattering, but W was 4 times as high. Al was about 2 to 3.5 times as high as published even without it.", "The strongest bonds set the cubic forces' share, which says little of a loosely held atom.", "The carriers' medians are weighted by the heat that each mode carries, and that of the free path needn't be the product of the other two. These medians follow whichever modes still carry the heat, so more scattering can raise them.", "Branches are counted from the lowest at each wavevector.", "The phonons' mesh has 490 wavevectors, and a listed mode's share of the heat is that of all its equivalent wavevectors together. The modes nearest Γ also stand for the longer waves that the mesh misses, so their shares, and those of the lowest frequencies, depend on the mesh.", "The grains' walls are taken to scatter every phonon.", "The heat capacity and the diffusivity too are the vibrations' alone.", "The supercells' electrons are smeared by 0.2 eV, which weakens any anomaly that comes from the Fermi surface.", "Wavevectors q are in the reciprocal axes of the conventional cell.", "The values leave out spin–orbit coupling."], "caution": "Some of these results are doubtful; see the notes after them.", "values": {"conductivity_W_per_m_K": 34, "conductivity_by_axis_W_per_m_K": {"a": 36, "b": 36, "c": 31}, "isotopically_pure_conductivity_W_per_m_K": 35, "conductivity_in_100_nm_grains_W_per_m_K": 13, "lattice_thermal_diffusivity_mm2_per_s": 15, "isochoric_heat_capacity_MJ_per_m3_K": 2.32, "heat_carriers": {"median_free_path_nm": 160, "median_speed_km_per_s": 2.5, "median_lifetime_ps": 81, "percent_of_heat_capacity_that_carries_half_the_heat": 2.6}, "frequency_below_which_heat_is_carried_cm-1": {"50%": 90, "90%": 138}, "percent_of_heat_by_frequency_cm-1": {"0 to 60": 21, "60 to 80": 13, "80 to 100": 31, "100 to 120": 19, "120 to 140": 6, "140 to 160": 6, "over 160": 4}, "percent_of_heat_by_branch": {"1": 16, "2": 17, "3": 28, "4": 13, "5": 3, "6": 2, "7 to 48": 20}, "modes_that_carry_the_most_heat": [{"branch": 3, "at": "q = (2/7, 1/7, 1/5)", "equivalent_wavevectors": 16, "frequency_cm-1": 90, "speed_km_per_s": 4.1, "lifetime_ps": 110, "percent_of_heat": 3.4}, {"branch": 3, "at": "q = (1/7, 0, 1/5)", "equivalent_wavevectors": 8, "frequency_cm-1": 52, "speed_km_per_s": 5.3, "lifetime_ps": 68, "percent_of_heat": 2.5}, {"branch": 3, "at": "q = (1/7, 0, 0)", "equivalent_wavevectors": 4, "frequency_cm-1": 42, "speed_km_per_s": 5.5, "lifetime_ps": 93, "percent_of_heat": 2.3}, {"branch": 3, "at": "q = (2/7, 1/7, 0)", "equivalent_wavevectors": 8, "frequency_cm-1": 86, "speed_km_per_s": 4.3, "lifetime_ps": 120, "percent_of_heat": 2.2}, {"branch": 4, "at": "q = (2/7, 1/7, 2/5)", "equivalent_wavevectors": 16, "frequency_cm-1": 99, "speed_km_per_s": 3.4, "lifetime_ps": 96, "percent_of_heat": 2.0}, {"branch": 3, "at": "q = (1/7, 1/7, 2/5)", "equivalent_wavevectors": 8, "frequency_cm-1": 81, "speed_km_per_s": 4.4, "lifetime_ps": 110, "percent_of_heat": 1.9}, {"branch": 3, "at": "q = (1/7, 0, 2/5)", "equivalent_wavevectors": 8, "frequency_cm-1": 72, "speed_km_per_s": 4.7, "lifetime_ps": 85, "percent_of_heat": 1.8}, {"branch": 3, "at": "q = (1/7, 1/7, 0)", "equivalent_wavevectors": 4, "frequency_cm-1": 57, "speed_km_per_s": 5.1, "lifetime_ps": 100, "percent_of_heat": 1.8}], "heat_capacity_weighted_anharmonic_linewidth_percent_of_frequency": 0.21, "cubic_forces_at_classical_thermal_displacements_percent_of_harmonic": 10, "four_phonon_percent_of_heat_carrying_phonons_scattering": 12, "tunnelling_percent_of_conductivity": 0}, "measured": ["Measured: thermal conductivity 9.96 W/(m K) (293 K)."], "structure": {"cell": {"a": 6.526, "c": 11.865}, "sites": [["Ta", "4c", 0, 0, 0], ["Ta", "16l", 0.1651, 0.6651, 0.1499], ["Si", "4a", 0, 0, 0.25], ["Si", "8h", 0.3703, 0.8703, 0]], "relaxed_in": "r²SCAN", "starting_structure": "a measured one from the Crystallography Open Database"}, "ground_state": {"method": "r²SCAN", "program": "dft", "energy_above_hull_meV_per_atom": 0, "magnetic_order": "none"}, "notes_on_the_results": {"notes": ["Its phonons live so long that scattering by electrons, which is left out, may well dominate. So the conductivity may be several times too high, and fall too fast with temperature.", "The conductivity would be 17% higher without four-phonon scattering, and 1% lower in the relaxation-time approximation.", "Our own correction for the longest sound waves, which phono3py's mesh samples poorly, gives 6% of the conductivity.", "A separate calculation of its harmonic spectrum, by frozen waves, found no imaginary mode at its own wavevectors.", "The remaining notes are on the crystal's structure and ground state.", "Learned potentials relaxed some other structures of this formula and put them higher, and DFT didn't calculate them, so one may still be lower."]}, "run_times": {"this_property": ["Drawing of randomly displaced supercells: 2 s on 4 vCPUs (AMD EPYC).", "r²SCAN single point, 72 runs: from 15 s (48 atoms, 24 k-points) to 6.1 min (80 atoms, 60 k-points) on 16 vCPUs, summing to 72 min.", "phono3py and FourPhonon, phonon Boltzmann transport with three-phonon scattering and randomly sampled four-phonon processes, after a fit of force constants to given forces (16 atoms, 490 three-phonon q-points): 3.3 min on 16 vCPUs (Intel Xeon).", "Together these used 20 vCPU-hours."]}}